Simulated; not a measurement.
{"step": "Ir(cod)(Cp)* → Ir(cod)* + (Cp)*", "covered_by": "NH*, 14 in the cell, or 7.7 a nm²", "abbreviations": {"cod": "1,5-cyclooctadiene, C8H12", "Cp": "cyclopentadienyl, C5H5"}, "face": "Ir(211)", "about": "Part of a network of reactions for the thermal atomic layer deposition of Ir on itself. The slab was cut from the crystal at rev-vdW-DF2's lattice (a = 3.859 Å), and is 8.5 Å thick, with its lowest 50% of atoms held. It has (111) terraces three atoms wide, between (100) steps. In rev-vdW-DF2's tests of this slab with Cl, CO and an adatom, a finer k-mesh than the energies' moved an energy of adsorption by up to 0.008 eV (0.4%), a wider cell (where the site was the same) by 0.009 eV (0.5%), and more held layers by 0.02 eV (1.2%), where the percentages are of those energies' mean size.", "method": "Plane-wave PAW DFT in our DFT code. rev-vdW-DF2 made the structures and vibrations, from starts that learned potentials proposed, and r²SCAN+rVV10, optB88-vdW and RPBE are single points on those structures. optB88-vdW is close kin to rev-vdW-DF2, so their agreement shows little. RPBE has no dispersion, so it binds large fragments too weakly, to the slab and to each other. A star marks what is adsorbed. Energies are electronic, with no zero-point energy unless they say so. PET-MAD ran with D3 dispersion. The slab is Ir120, with its lowest 60 atoms held, in a cell of 1.82 nm² by 30 Å, with a dipole correction. Its k-mesh is 2×2 shifted for structures and 2×2 shifted for energies, which are extrapolated from a Gaussian smearing of 0.2 eV. Each energy had a search for lower electronic states. rev-vdW-DF2's also tested for a magnet, and the other methods have spin only where it found one. In a bond or a structure the slab's atoms are marked (s) and the layer's (l), and z is from the slab's highest atom under the layer alone. Atoms count as bonded within 1.22 times the sum of their covalent radii plus 0.1 Å, and hollows of different stacking aren't told apart. Wavenumbers are with the slab held still, so by the reduced mass the stretch of a bond to one of its atoms is too low, by up to about half where that atom is much the lighter. The layer is held still too, so the stretch of a heavy atom's bond to one of its light atoms can be several times too low. The layer's copies are spectators, and whatever the equation names is added to them. Every structure has that same count, which stay whole on the slab but are arranged anew, and its energy is taken against the layer alone, as its own search arranged it, which needn't be the lowest way. What is added can squeeze the spectators into the rest of a small cell, which can cost more than on a wide face at this coverage. Only a metal atom that is added, bare or in a complex, may bond to spectators, and not if one of its ligands is their like. Any other bond to one counts as another species, and so as another step. Whether such a layer would form, or last at a process's temperature, isn't tested here. Each reactant and product is at its lowest found, in a cell of its own with the whole layer. But Ir(cod)(Cp)* was sought by landing the free molecule, so a lower form may lie behind a barrier. A path may pass through such a form, and the values still count from the given one.", "the_layer_alone_in_rev-vdW-DF2": {"copies_by_their_bonds": {"N to 2 Ir": 7, "N to 3 Ir": 7}}, "search": "The learned potential PET-MAD began 32 scans, tried tops in 160 further arrangements of the spectators, and refined the lowest. DFT tried 3 of its lowest paths, and a lower one may exist. Moves between sites, of the spectators too, are taken to be faster than the step.", "known_errors": ["Against 15 barriers of small molecules on Ru, Rh, Ir and NiAl, derived from measurements (three are those of functionals that match molecular beams, one of them RPBE), the mean absolute error was 0.41 eV (46% of the mean size) in rev-vdW-DF2, 0.50 (55%) in r²SCAN+rVV10, 0.35 (39%) in optB88-vdW and 0.16 (18%) in RPBE. On average rev-vdW-DF2 put the 7 from the gas 0.56 eV (77%) too low, the 5 splittings on the surface 0.29 eV (31%) too low and the 3 recombinations 0.28 eV (22%) too high. In rev-vdW-DF2, 29 differences between them of over 0.2 eV (0.87 on average) were 58% off, and 86% had the right sign. So rev-vdW-DF2 missed our pass mark (0.2 eV and 25%, with differences under 50% off and 85% right in sign). RPBE met it. Trends between faces are barely tested. No measured case had a halogen, a precursor or a large ligand, or was on Mo or a silicide.", "In all 26 whole reactions that were checked against tabulated enthalpies (of metal halides, carbonyls and RuO₄), all four methods put the way from the gaseous precursor to the film too far uphill, by a mean 1.6 to 1.9 eV a molecule (47% to 57% of the mean size). Their spread doesn't show this error, and how it's shared among the steps is unknown.", "That check is of clean faces. Among spectators only two values were checked, water's binding among O on Ru and CO's barrier to burning among O on Rh (with 0.44 of a layer, against the measured 0.5), and the mean absolute error was 0.18 eV (20% of the mean size) in rev-vdW-DF2, 0.33 (37%) in r²SCAN+rVV10, 0.18 (21%) in optB88-vdW and 0.27 (30%) in RPBE. These are too few for a pass.", "A lower arrangement may exist. A fragment that is no step's reactant has seldom had such a start.", "Of 161 random states and tops on covered faces, a search twice as long from another seed found one lower by over 0.1 eV for 29 (18%), by 1.12 eV at most, and only a higher one for 25. It found one for 1 of the 2 that had none.", "In 14 random cases with no spin in the narrower cells, VASP's r²SCAN+rVV10 gave the saddles' heights over their two ends within 0.008 eV of this program's on average (1.0% of their mean size), and 0.04 eV at worst."], "outcome": "The top is a saddle that was converged on DFT's forces, with a negative curvature along its mode. DFT relaxations from its two sides gave the structures before and after it. Those could stop at 0.05 eV/Å, so either may be a shelf and no true minimum. It's the highest point of a path of several stages, not all of which DFT followed.", "top_above_the_reactants_eV": {"covered": {"rev-vdW-DF2": 1.99, "r²SCAN+rVV10": 2.26, "optB88-vdW": 1.68, "RPBE": 0.93, "range": "1.33 eV, 78% of their mean size (0.58 eV without RPBE)"}, "clean": {"rev-vdW-DF2": 0.13, "r²SCAN+rVV10": 0.16, "optB88-vdW": 0.12, "RPBE": -0.13}}, "top_above_the_free_molecule_eV": {"covered": {"rev-vdW-DF2": 0.93, "r²SCAN+rVV10": 0.55, "optB88-vdW": 0.67, "RPBE": 3.42, "range": "2.87 eV, 206% of their mean size (0.38 eV without RPBE)", "signs": "agree"}, "clean": {"rev-vdW-DF2": -4.11, "r²SCAN+rVV10": -4.78, "optB88-vdW": -3.93, "RPBE": -0.99}}, "rates": {"about": "By transition-state theory, at kT/h over the highest in free energy of the top and the two sides, with no tunnelling, diffusion or count of equivalent paths. Where two fragments meet, a constant is per site, and is to be multiplied by both coverages. The adsorbate's atoms vibrate harmonically on a rigid slab, with imaginary modes and those under 50 cm⁻¹ raised to that, which understates the entropy of what is loosely bound. They leave out the layer's own vibrations and the entropy of its arrangements. The products apart have no energy here, so no rise to them is counted.", "°C": [200, 300, 400], "forward": {"rev-vdW-DF2_zero_point_change_to_the_top_eV": -0.07, "rev-vdW-DF2_prefactor_over_the_top_at_300_°C_per_s": "5.7e+13", "log10_rate_constant_per_s": {"rev-vdW-DF2": [-6.7, -3.1, -0.6], "r²SCAN+rVV10": [-9.7, -5.6, -2.6], "optB88-vdW": [-3.5, -0.4, 1.7], "RPBE": [4.5, 6.2, 7.4], "range": [14.2, 11.8, 10.0], "range_without_RPBE": [6.2, 5.2, 4.3]}}, "from_the_gas": {"about": "Of an ideal gas that is trapped at every collision, and then either leaves or takes this step, on 15 sites a nm². It assumes a free way to where the path begins, which may be a ready hole in the layer, so the real chance may be orders of magnitude lower.", "collisions_per_site_and_s_at_10_Pa": [4200.0, 3800.0, 3500.0], "log10_chance_per_collision_if_the_way_in_is_free": {"rev-vdW-DF2": [-15.7, -13.8, -12.5], "r²SCAN+rVV10": [-11.7, -10.5, -9.7], "optB88-vdW": [-12.9, -11.6, -10.6], "RPBE": [-42.1, -35.7, -31.1], "range": [30.4, 25.2, 21.4], "range_without_RPBE": [4.0, 3.3, 2.8]}}}, "in_rev-vdW-DF2": {"apart": {"Ir(cod)(Cp)*": "Ir to 3 Ir; C to 1 Ir (×4)"}, "along_the_path": {"before": {"eV_against_the_top_on_the_structures_mesh": -0.2, "parting_Ir1–C26_Å": 2.24, "bonded": "Ir to 1 Ir; C to 1 Ir"}, "top": {"eV_against_the_top_on_the_structures_mesh": 0.0, "parting_Ir1–C26_Å": 2.95, "bonded": "Ir to 1 Ir; C to 1 Ir"}, "after": {"eV_against_the_top_on_the_structures_mesh": -1.89, "parting_Ir1–C26_Å": 4.47, "bonded": "Ir to 3 Ir; C to 1 Ir; Ir to a spectator's N"}}, "at_the_top": {"bonds_to_the_slab_Å": {"Ir1–Ir(s)": [2.81], "C24–Ir(s)": [2.16]}, "own_bonds_Å": {"Ir1–C2": 2.11, "Ir1–C4": 2.16, "C2–C4": 1.43, "C4–C6": 1.52, "C6–C9": 1.54, "Ir1–C12": 2.08, "C9–C12": 1.51, "Ir1–C14": 2.09, "C12–C14": 1.45, "C14–C16": 1.52, "C2–C19": 1.51, "C16–C19": 1.53, "C22–C24": 1.48, "Ir1–H25": 1.87, "C24–H25": 1.16, "C24–C26": 1.49, "C26–C28": 1.37, "C22–C30": 1.37, "C28–C30": 1.45}, "bader_charge_e": 0.05, "bader_charges_e": {"Ir1": 0.4, "C2": -0.07, "C4": -0.09, "C6": 0.05, "C9": 0.05, "C12": -0.07, "C14": -0.1, "C16": 0.04, "C19": 0.05, "C22": -0.06, "C24": -0.17, "C26": -0.06, "C28": -0.06, "C30": -0.08}, "work_function_eV": {"the_layer_alone": 3.64, "with_it": 3.66}, "wavenumbers_cm-1": "39i 34 44 66 68 83 99 106 144 173 174 182 212 257 272 311 329 382 403 483 499 528 558 579 590 671 675 681 713 777 783 795 801 806 824 825 869 879 885 892 903 933 954 972 987 989 993 1012 1047 1057 1075 1084 1104 1133 1149 1162 1187 1210 1219 1264 1274 1277 1308 1311 1339 1339 1349 1382 1392 1405 1413 1420 1429 1434 1460 1511 2238 2892 2893 2936 2945 2946 2952 2971 2985 2997 3003 3016 3049 3091 3106 3120 3127", "to_the_nearest_spectators_Å": ["H13–N(l) 2.33", "C24–N(l) 2.57", "H17–N(l) 2.79"], "structure_Å": "Ir1 0.00 0.00 2.04; C2 -0.88 -1.06 3.64; H3 -0.57 -2.11 3.59; C4 0.07 -0.15 4.20; H5 1.04 -0.58 4.48; C6 -0.31 1.11 4.95; H7 0.41 1.29 5.76; H8 -1.29 0.98 5.43; C9 -0.33 2.32 3.99; H10 -1.03 3.10 4.33; H11 0.67 2.78 3.97; C12 -0.66 1.90 2.58; H13 -0.27 2.59 1.83; C14 -1.79 1.07 2.21; H15 -2.22 1.20 1.21; C16 -2.78 0.55 3.23; H17 -3.78 0.51 2.77; H18 -2.86 1.24 4.09; C19 -2.38 -0.86 3.69; H20 -2.83 -1.60 3.00; H21 -2.77 -1.09 4.70; C22 3.56 -0.71 3.02; H23 4.20 0.16 2.92; C24 2.44 -1.01 2.10; H25 1.87 0.00 2.10; C26 1.82 -2.23 2.66; H27 1.05 -2.82 2.17; C28 2.53 -2.63 3.76; H29 2.36 -3.54 4.34; C30 3.61 -1.68 3.99; H31 4.33 -1.74 4.81; Ir(s) 0.34 -0.54 -0.70; Ir(s) 2.89 -1.35 0.02; N(l) -1.59 3.19 0.02; N(l) 3.92 -2.72 0.90; N(l) -5.72 1.00 0.82"}}, "notes": ["The clean face's top is no saddle.", "Where a top lies below the reactants or the products, the barrier is only the rise to the higher of those.", "In RPBE the reactant lies above the free molecule at this structure, so barriers and rates from that state mean little there."], "doubts": ["Some of these results are doubtful; see the notes after them."], "notes_on_the_results": {"doubts": ["Ir(cod)(Cp)* has a ring that lies on the surface, and holds its Ir by only one carbon, so it's well on the way to splitting.", "Ir(cod)(Cp)* on the clean face has a ring that lies on the slab, and holds its Ir by only one carbon, so it's well on the way to splitting."]}, "run_times": ["a search for a fragment's layers with the learned potential PET-MAD (200 atoms): 4,865 s on 16 vCPUs (AMD EPYC).", "anneals by molecular dynamics, and relaxations with a learned potential, and not DFT (148 atoms): 34 s on one shared H100.", "relaxations with a learned potential, and not DFT (148 atoms): 1 s on one shared H100.", "rev-vdW-DF2 relaxation of a slab in our DFT code, 4 runs (148 atoms): 391 to 1,111 s each on 16 vCPUs (AMD EPYC, Intel Xeon).", "rev-vdW-DF2 single point on a slab in our DFT code, with a search for lower electronic states, 4 runs (148 to 179 atoms): 142 to 3,246 s each on 16 vCPUs (Intel Xeon).", "a search for a fragment's poses with the learned potential PET-MAD (151 atoms): 768 s on 16 vCPUs (AMD EPYC).", "a search for a step's saddles with the learned potential PET-MAD, 2 runs (151 to 179 atoms): 5,525 to 7,702 s each on 16 vCPUs (AMD EPYC).", "a search for a fragment's poses among spectators with the learned potential PET-MAD (179 atoms): 1,226 s on 16 vCPUs (AMD EPYC).", "rev-vdW-DF2 search for a saddle and its ends in our DFT code, with the learned potential PET-MAD choosing the steps (179 atoms): 23,698 s on 16 vCPUs (Intel Xeon).", "r²SCAN+rVV10 single point on a slab in our DFT code, with a search for lower electronic states, 2 runs (148 to 179 atoms): 290 to 601 s each on 16 vCPUs (AMD EPYC, Intel Xeon).", "optB88-vdW single point on a slab in our DFT code, with a search for lower electronic states, 2 runs (148 to 179 atoms): 159 to 183 s each on 16 vCPUs (Intel Xeon).", "RPBE single point on a slab in our DFT code, with a search for lower electronic states, 2 runs (148 to 179 atoms): 105 to 302 s each on 16 vCPUs (Intel Xeon).", "rev-vdW-DF2 force constants of an adsorbate by finite differences in our DFT code, 6 runs (179 atoms): 2,307 to 7,897 s each on 16 vCPUs (Intel Xeon)."]}